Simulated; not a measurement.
{"formula": "BaZrS3", "space_group": "Pm-3m", "property": "infrared spectrum", "method": {"name": "r²SCAN+rVV10, from the harmonic vibrations at Γ and the Born charges, with the response to a field in r²SCAN", "program": "dft", "known_error": "In our tests of r²SCAN on 200 measured infrared and Raman lines of 41 crystals, half of the frequencies were within 1.6% and nine in ten within 7%, soft ones worst, but no intensity was compared with a measurement."}, "notes": ["By symmetry, the optical modes are 3T1u, seen in infrared spectra alone; and T2u, seen in neither.", "Only a few kinds of bond are examined in naming a mode's motion, so it may also stretch others.", "The lines are at their harmonic, transverse frequencies. Stability away from Γ wasn't calculated. Intensities are areas, averaged over directions and for a mole of the formula as it's written. A relative one has the largest as 100, and is null where symmetry forbids the line. Only the main shares of the kinetic energy are given."], "caution": "The crystal's structure or ground state is in some doubt; see the notes after the results.", "structure": {"cell": {"a": 5.013}, "sites": [["Ba", "1a", 0, 0, 0], ["Zr", "1b", 0.5, 0.5, 0.5], ["S", "3c", 0, 0.5, 0.5]], "relaxed_in": "r²SCAN+rVV10", "starting_structure": "a calculated one from the Alexandria database"}, "values": {"infrared_active_lines": 3, "strongest_line_cm-1": 337, "its_intensity_km_per_mol": 3339, "total_intensity_km_per_mol": 7031, "highest_polar_longitudinal_frequency_cm-1": 435, "lines": [{"frequency_cm-1": 43, "symmetry": "T1u", "relative_intensity": 70, "raman_active": false, "kinetic_energy": "S 63%, Ba 37%"}, {"frequency_cm-1": 62, "symmetry": "T1u", "relative_intensity": 40, "raman_active": false, "kinetic_energy": "Zr 66%, Ba 21%"}, {"frequency_cm-1": 76, "symmetry": "T2u", "relative_intensity": null, "raman_active": false, "kinetic_energy": "S 100%"}, {"frequency_cm-1": 337, "symmetry": "T1u", "relative_intensity": 100, "raman_active": false, "kinetic_energy": "S 94%", "motion": "stretches Zr–S"}]}, "ground_state": {"method": "r²SCAN+rVV10", "program": "dft", "energy_above_hull_meV_per_atom": 36, "magnetic_order": "none"}, "notes_on_the_results": {"notes": ["The Born charges, as means over directions and each element's atoms, are 2.88 for Ba, 8.07 for Zr and −3.65 for S. A line's dipole needn't follow from the mean Born charges, since their principal values run from −6.50 to −2.23 for S. A flat surface's strongest phonon polariton, at which the permittivity is −1, lies at 423 cm⁻¹.", "The remaining notes are on the crystal's structure and ground state.", "The crystal's relaxation began in space group Amm2 with 5 atoms in the primitive cell, and ended within 0.03 Å of the higher symmetry of space group Pm-3m.", "The crystal lies 36 meV per atom above another structure of this formula, one from the Materials Project in space group Pnma.", "At its size, the gap in r²SCAN+rVV10 is typically 20 to 40% too narrow, by our tests, and can be under half the real one."]}, "run_times": {"this_property": ["r²SCAN+rVV10 finite-difference Γ-point phonons with their ground state, 2 runs (5 atoms): 77 s (700 k-points) and 1.7 min (180 k-points) on 16 vCPUs (Intel Xeon).", "r²SCAN DFPT permittivity and Born charges with their ground state (5 atoms, 180 k-points, further k-points of its own for the field's response): 25 s on 16 vCPUs (Intel Xeon).", "Together these used 54 vCPU-minutes."]}}